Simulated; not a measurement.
{"material": "Al8Mo3", "structure_type": "space group C2/m", "space_group": "C2/m (12)", "method": "Plane-wave PAW DFT, on a perfect, fully ordered crystal. r²SCAN, PBEsol and RPBE each relaxed it at 0 K within its space group, and searched its primitive cell for a lower electronic or magnetic state. Each keeps its own lattice. The main method is r²SCAN, whose lattice and moments any further method takes, with no such search. Spin–orbit coupling is left out unless it's named. The linearised Boltzmann equation was solved with harmonic phonons and their couplings from density-functional perturbation theory. It leaves out thermal expansion, anharmonicity, defects, and scattering by other electrons or by spins. A mean resistivity is that of the mean conductivity. A mean free path is the Fermi surface's ρλ over the resistivity, unless it's weighted by the current.", "lab_check": "This method missed its lab check. At room temperature the main method differed from the measured phonon-limited resistivities of 10 compounds by a factor of 1.6 on average (7 too low). Studies of one compound can differ by 70%. It differed from 16 less certain values, most of which include defects' resistance, by a factor of 1.9 on average (15 too low).", "conventional_cell_by_method": {"r²SCAN": {"a_A": 9.175, "b_A": 3.6323, "c_A": 10.0286, "beta_deg": 100.9}, "PBEsol": {"a_A": 9.1635, "b_A": 3.6245, "c_A": 10.0059, "beta_deg": 100.85}, "RPBE": {"a_A": 9.2799, "b_A": 3.6765, "c_A": 10.1433, "beta_deg": 100.78}}, "primitive_cell_in_r²SCAN": {"vectors_A": [[4.5875, -1.8162, 0.0], [4.5875, 1.8162, 0.0], [-1.8962, 0.0, 9.8477]], "fractional_sites": [["Al", 0.2723, 0.2723, 0.9098], ["Al", 0.7277, 0.7277, 0.0902], ["Al", 0.4605, 0.4605, 0.1795], ["Al", 0.5395, 0.5395, 0.8205], ["Al", 0.1865, 0.1865, 0.2777], ["Al", 0.8135, 0.8135, 0.7223], ["Al", 0.3681, 0.3681, 0.5418], ["Al", 0.6319, 0.6319, 0.4582], ["Mo", 0.0, 0.0, 0.0], ["Mo", 0.0947, 0.0947, 0.6595], ["Mo", 0.9053, 0.9053, 0.3405]]}, "doubts": ["Some of these results are doubtful; see the notes after them."], "by_method": {"r²SCAN": {"resistivity_uohm_cm": {"295 K": {"xx, along a": 180.0, "yy, along b": 364.0, "zz": 175.0, "xz": -41.8, "mean": 204.0}, "373 K": {"xx, along a": 214.0, "yy, along b": 447.0, "zz": 210.0, "xz": -51.9, "mean": 245.0}, "673 K": {"xx, along a": 293.0, "yy, along b": 665.0, "zz": 303.0, "xz": -76.5, "mean": 345.0}}, "at_295_K": {"mean_free_path_nm": {"xx, along a": 21.4, "yy, along b": 17.9, "zz": 24.6}, "current_weighted_mean_free_path_nm": {"xx, along a": 32.8, "yy, along b": 29.6, "zz": 36.8}}, "on_the_0_K_Fermi_surface": {"electron_phonon_coupling": 0.0701, "transport_coupling": {"xx, along a": 0.0578, "yy, along b": 0.0577, "zz": 0.0555}, "log_mean_phonon_meV": 29.1, "squared_plasma_energy_eV2": {"xx, along a": 0.226, "yy, along b": 0.117, "zz": 0.235}}}, "PBEsol": {"resistivity_uohm_cm": {"295 K": {"xx, along a": 178.0, "yy, along b": 298.0, "zz": 209.0, "xz": -43.6, "mean": 209.0}, "373 K": {"xx, along a": 217.0, "yy, along b": 386.0, "zz": 252.0, "xz": -57.6, "mean": 256.0}, "673 K": {"xx, along a": 313.0, "yy, along b": 652.0, "zz": 370.0, "xz": -97.1, "mean": 377.0}}, "at_295_K": {"mean_free_path_nm": {"xx, along a": 17.3, "yy, along b": 16.7, "zz": 18.2}, "current_weighted_mean_free_path_nm": {"xx, along a": 25.1, "yy, along b": 25.9, "zz": 26.3}}, "on_the_0_K_Fermi_surface": {"electron_phonon_coupling": 0.068, "transport_coupling": {"xx, along a": 0.0604, "yy, along b": 0.0571, "zz": 0.0601}, "log_mean_phonon_meV": 28.2, "squared_plasma_energy_eV2": {"xx, along a": 0.264, "yy, along b": 0.177, "zz": 0.217}}}, "RPBE": {"resistivity_uohm_cm": {"295 K": {"xx, along a": 196.0, "yy, along b": 372.0, "zz": 208.0, "xz": -51.1, "mean": 226.0}, "373 K": {"xx, along a": 233.0, "yy, along b": 468.0, "zz": 248.0, "xz": -64.4, "mean": 270.0}, "673 K": {"xx, along a": 320.0, "yy, along b": 728.0, "zz": 357.0, "xz": -98.7, "mean": 382.0}}, "at_295_K": {"mean_free_path_nm": {"xx, along a": 18.3, "yy, along b": 16.7, "zz": 21.1}, "current_weighted_mean_free_path_nm": {"xx, along a": 27.8, "yy, along b": 26.9, "zz": 31.8}}, "on_the_0_K_Fermi_surface": {"electron_phonon_coupling": 0.0668, "transport_coupling": {"xx, along a": 0.0571, "yy, along b": 0.0546, "zz": 0.0545}, "log_mean_phonon_meV": 27.2, "squared_plasma_energy_eV2": {"xx, along a": 0.212, "yy, along b": 0.121, "zz": 0.196}}}, "r²SCAN with spin–orbit coupling": {"resistivity_uohm_cm": {"295 K": {"xx, along a": 179.0, "yy, along b": 362.0, "zz": 174.0, "xz": -41.4, "mean": 203.0}, "373 K": {"xx, along a": 213.0, "yy, along b": 446.0, "zz": 209.0, "xz": -51.4, "mean": 244.0}, "673 K": {"xx, along a": 292.0, "yy, along b": 665.0, "zz": 301.0, "xz": -75.9, "mean": 344.0}}, "at_295_K": {"mean_free_path_nm": {"xx, along a": 21.7, "yy, along b": 18.0, "zz": 24.8}, "current_weighted_mean_free_path_nm": {"xx, along a": 33.3, "yy, along b": 29.9, "zz": 37.5}}, "on_the_0_K_Fermi_surface": {"electron_phonon_coupling": 0.07, "transport_coupling": {"xx, along a": 0.0575, "yy, along b": 0.0574, "zz": 0.0551}, "log_mean_phonon_meV": 29.1, "squared_plasma_energy_eV2": {"xx, along a": 0.224, "yy, along b": 0.117, "zz": 0.233}}}}, "mean_resistivity_at_295_K": {"range_across_methods_as_percent_of_their_mean": 11.0, "over_copper's_in_the_same_functional": {"r²SCAN": 123.0, "PBEsol": 129.0, "RPBE": 121.0, "r²SCAN with spin–orbit coupling": 123.0}}, "convergence_in_r²SCAN_at_295_K": {"meshes": {"electrons": [16, 16, 6], "phonons": [4, 4, 2], "scattering": [16, 16, 8]}, "compared_with": {"electrons": [24, 24, 9], "phonons": [6, 6, 3], "scattering": [24, 24, 12]}, "largest_change_of_the_resistivity_along_an_axis_percent": 0.5}, "notes_on_the_results": {"doubts": ["It has a gap in HSE06, so it may be no metal. A hybrid's coarse mesh can open a false gap."]}, "run_times": ["r²SCAN relaxation of the crystal, with a search for lower electronic states, in the DFT code (11 atoms): 291 s on 16 vCPUs (AMD EPYC).", "PBEsol relaxation of the crystal, with a search for lower electronic states, in the DFT code (11 atoms): 185 s on 32 vCPUs (AMD EPYC).", "RPBE relaxation of the crystal, with a search for lower electronic states, in the DFT code (11 atoms): 199 s on 32 vCPUs (Intel Xeon).", "r²SCAN phonons and phonon-limited resistivity, in the DFT code, in which at least one calculation stopped for want of memory, 2 runs: 6,280 to 12,255 s each on 32 vCPUs (AMD EPYC).", "r²SCAN phonons and phonon-limited resistivity, in the DFT code, 2 runs (11 atoms): 430 to 637 s each on one H200.", "PBEsol phonons and phonon-limited resistivity, in the DFT code, in which at least one calculation stopped for want of memory: 17,694 s on 32 vCPUs (AMD EPYC).", "PBEsol phonons and phonon-limited resistivity, in the DFT code, 2 runs (11 atoms): 522 to 843 s each on one H200.", "RPBE phonons and phonon-limited resistivity, in the DFT code, in which at least one calculation stopped for want of memory: 4,033 s on 32 vCPUs (AMD EPYC).", "RPBE phonons and phonon-limited resistivity, in the DFT code, 2 runs (11 atoms): 312 to 949 s each on one H200.", "r²SCAN with spin–orbit coupling phonons and phonon-limited resistivity, in the DFT code, in which at least one calculation stopped for want of memory: 17,708 s on 32 vCPUs (AMD EPYC).", "r²SCAN with spin–orbit coupling phonons and phonon-limited resistivity, in the DFT code, 2 runs (11 atoms): 2,044 to 3,506 s each on one H200.", "phonons and phonon-limited resistivity in the DFT code, with no result as it passed its time limit, 3 runs: 18,004 s each on 32 vCPUs (AMD EPYC).", "r²SCAN phonons and phonon-limited resistivity, in the DFT code (11 atoms): 1,862 s on one H100."]}